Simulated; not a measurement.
{"formula": "KLi2AgBr4", "space_group": "I-42m", "property": "effective masses", "method": {"name": "r²SCAN+rVV10 without spin–orbit coupling or phonons, as the bare bands' conductivity masses, averaged over each edge's carriers at 300 K", "program": "The DFT code and BoltzTraP2 26.3.1", "known_error": "We have no test on bands as narrow as its holes', whose masses depend strongly on the functional, and whose real carriers often hop as small polarons, while in our tests the electrons' masses of 12 semiconductors were 8% off HSE06's."}, "notes": ["A carrier's mass is the harmonic mean over directions.", "The distance to the next band is the least at one k-point, among the states within 0.1 eV of the edge.", "Coordinates of k are in the reciprocal axes of the conventional cell.", "The remaining notes are on the crystal's structure and ground state.", "r²SCAN+rVV10 puts Cu's and Ag's filled d levels too high, so such a compound's gap is typically 1 to 2 eV too narrow, and can close."], "caution": "The crystal's structure or ground state is in some doubt; see the notes after the results.", "structure": {"cell": {"a": 6.306, "c": 12.249}, "sites": [["K", "2a", 0, 0, 0], ["Li", "4d", 0, 0.5, 0.25], ["Ag", "2b", 0, 0, 0.5], ["Br", "8i", 0.2203, 0.2203, 0.3493]], "relaxed_in": "r²SCAN+rVV10", "starting_structure": "a calculated one from the Alexandria database"}, "values": {"electron_mass_mₑ": 0.42, "electron_masses_by_direction_mₑ": {"in the ab plane": 0.44, "along c": 0.39}, "electron_density_of_states_mass_mₑ": 0.42, "effective_density_of_conduction_states_at_300_K_per_cm3": 6.8e+18, "conduction_bottom_at": "Γ", "distance_to_the_next_conduction_band_eV": 1.84, "hole_mass_mₑ": 9.9, "hole_masses_by_direction_mₑ": {"in the ab plane": 17, "along c": 5.3}, "hole_density_of_states_mass_mₑ": 22, "effective_density_of_valence_states_at_300_K_per_cm3": 2.6e+21, "valence_top_at": "zone-boundary point k = (0.5, 0.5, 0)", "distance_to_the_next_valence_band_eV": 0.0}, "ground_state": {"method": "r²SCAN+rVV10", "program": "dft", "energy_above_hull_meV_per_atom": 90, "magnetic_order": "none"}, "notes_on_the_results": {"notes": ["The valence band comes within 0.02 eV of its top at Γ too.", "The remaining notes are on the crystal's structure and ground state.", "Started from a learned potential's guess instead, DFT relaxes the crystal into another form, with space group I-42m and 27.03 Å³ per atom, which is 21 meV per atom lower, and which the energy above the hull doesn't count."]}, "run_times": {"this_property": ["r²SCAN+rVV10 single point with band energies, 3 runs (8 atoms, 36 k-points): from 7 s (bands at 1 k-point) to 13 s (bands at 19 k-points) on 4 vCPUs (Intel Xeon), summing to 33 s.", "r²SCAN+rVV10 single point with band energies, 4 runs (8 atoms, 36 k-points): from 8 s (bands at 133 k-points) to 15 s (bands at 320 k-points) on 16 vCPUs (Intel Xeon), summing to 44 s.", "BoltzTraP2, band interpolation and Boltzmann transport (8 atoms, 4 bands, 331 irreducible k-points): 8 s on 4 vCPUs (Intel Xeon).", "Together these used 14 vCPU-minutes."]}}